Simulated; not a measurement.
{"formula": "Sr2PrCu2GaO7", "space_group": "Ima2", "property": "surface energy and band edges", "of": {"face": "(6 1 1)", "terminations": ["half a plane of O, with O at 0.14 Å, 2 O at 0.27 Å and O at 0.40 Å beneath it as cut", "half a plane of O, with 3 O at 0.26 Å beneath it as cut"]}, "method": {"name": "r²SCAN on a slab", "program": "our DFT code"}, "notes": ["The cut leaves half of one plane on each side, and a face that ends in a whole plane can have very different values.", "The slab's two sides differ, so its energy and stress are their means, and any pair of numbers is in the order of the terminations.", "The slab is bare and stoichiometric. A learned potential (PET-OMat) chose its cut.", "The remaining notes are on the crystal's structure and ground state.", "Pr is calculated as trivalent, with its 4f electrons held in the core, so their moment and levels are left out. Its PAW file is pslibrary's, regenerated with an added f projector that was set by agreement with VASP.", "Pr's filled 4f level can really lie above the anions' bands, and narrow the gap greatly.", "r²SCAN can choose the wrong magnetic order, or give one to a crystal that really has none."], "caution": "Some of these results are doubtful; see the notes after them.", "structure": {"cell": {"a": 23.065, "b": 5.551, "c": 5.438}, "sites": [["Sr", "8c", 0.1528, 0.0178, 0], ["Pr", "4a", 0, 0, 0.0035], ["Cu", "8c", 0.0768, 0.5011, 0.0039], ["Ga", "4b", 0.25, 0.5707, 0.9645], ["O", "4b", 0.25, 0.6247, 0.6198], ["O", "8c", 0.0671, 0.2481, 0.2525], ["O", "8c", 0.0696, 0.7503, 0.7545], ["O", "8c", 0.1774, 0.0468, 0.5282]], "relaxed_in": "r²SCAN", "starting_structure": "a calculated one from the Materials Project", "slab": {"atoms": 156, "thickness_A": 16.4, "surface_cell": {"a": 7.77, "b": 16.4, "gamma": 90.8}}}, "values": {"mean_surface_energy_J_per_m2": null, "ionisation_energy_eV": null, "electron_affinity_eV": null}, "ground_state": {"method": "r²SCAN", "program": "our DFT code", "energy_above_hull_meV_per_atom": 0, "magnetic_order_without_4f_moments": "antiferromagnetic"}, "notes_on_the_results": {"notes": ["As cut, the slab has an electric field inside, from a polar cut or from charge that passes between its sides, and it wasn't relaxed. Another termination of this face needn't have one. Such a field tilts a slab's levels, and makes its energy depend on its thickness. So its figures are unreliable, and none is given as a value.", "The cut breaks 15.7 Sr–O (2.47 to 2.93 Å), 6.3 Cu–O (1.94 to 2.34 Å), 3.1 Pr–O (2.48 to 2.52 Å) and 0.8 Ga–O (1.89 Å) bonds per nm², besides 1.6 Sr–O (3.19 Å) contacts, for the two new faces together.", "The remaining notes are on the crystal's structure and ground state.", "Without a U, the gap in r²SCAN of a compound with moments on an open d shell can be several times too narrow."], "on_the_method": {"known_error": "None applies, since it gives no value."}}, "run_times": {"this_property": ["The learned potential PET-OMat, first guess at the structure, which DFT may not use (26 atoms): 11 s on 4 vCPUs (Intel Xeon).", "The learned potential PET-OMat, screening and relaxations of candidate slabs, 6 runs: from 57 s (at most 96 atoms, 1 face) to 5.1 min (at most 200 atoms, 6 faces) on 16 vCPUs, summing to 14 min.", "Our DFT code, r²SCAN single point, 26 runs (spin-polarised): from 59 s (26 atoms, 104 k-points) to 20 min (104 atoms, 28 k-points, cell with vacuum) on 16 vCPUs, summing to 2.6 h.", "Our DFT code, r²SCAN single point, 7 runs (spin-polarised, cell with vacuum): from 11 min (130 atoms, 40 k-points) to 24 min (156 atoms, 28 k-points) on 32 vCPUs, summing to 2.0 h.", "Our DFT code, r²SCAN relaxation in a fixed cell, 6 runs (spin-polarised, cell with vacuum): from 3.6 min (78 atoms, 10 k-points, 7 steps) to 9.5 min (104 atoms, 15 k-points, 6 steps) on 16 vCPUs (AMD EPYC), summing to 35 min.", "Our DFT code, r²SCAN relaxation in a fixed cell, 3 runs (spin-polarised, cell with vacuum): from 7.5 min (130 atoms, 21 k-points, 6 steps) to 21 min (156 atoms, 15 k-points, 7 steps) on 32 vCPUs, summing to 46 min.", "Our DFT code, HSE06 single point with band energies (26 atoms, 25 k-points, bands at 5 k-points, spin-polarised): 28 min on 16 vCPUs (AMD EPYC).", "Our DFT code, r²SCAN single point with band energies (26 atoms, 25 k-points, bands at 1 k-point, spin-polarised): 89 s on 4 vCPUs (AMD EPYC).", "Our DFT code, r²SCAN single point with band energies (26 atoms, 64 k-points, bands at 1 k-point, spin-polarised): 24 s on 16 vCPUs (AMD EPYC).", "Our DFT code, HSE06 single point, with its SCF unconverged, 2 runs (spin-polarised, cell with vacuum): 21 min (78 atoms, 8 k-points) and 62 min (104 atoms, 6 k-points) on 32 vCPUs.", "Our DFT code, HSE06 single point (104 atoms, 6 k-points, spin-polarised, cell with vacuum): 6.0 h on 32 vCPUs (Intel Xeon).", "Our DFT code, HSE06 single point, unfinished, 2 runs (78 atoms, 8 k-points, spin-polarised, cell with vacuum): 5.0 h each on 32 vCPUs (AMD EPYC).", "Together these used 708 vCPU-hours.", "These runs were for 7 cuts of its faces together."]}}